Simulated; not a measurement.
{"formula": "Ta3Mo2", "space_group": "I4/mmm", "property": "relaxed structure and formation energy", "method": {"name": "r²SCAN", "program": "dft", "known_error": "On alloys and other crystals with few anions or none in our tests, it missed measured formation enthalpies by 0.05 eV per atom and volumes by 1.5% on average. Its competing phases and elements may have used one too. Put on one zero, their energies agreed within 0.13 meV per atom in nine of ten, but about one magnetic run in fifty ended in another state."}, "notes": ["A learned potential took the relaxation's first steps, and DFT finished it. No distortion of lower symmetry was looked for, except any that an order of spins or orbitals brings, so the crystal may be unstable against one.", "The values with spin–orbit coupling rest on a further run, with no atom moved. All the others leave it out.", "The hull is built from a list of measured and predicted phases of these elements, in the same method. Most of those were relaxed by a learned potential and then loosely by DFT, which in a few left the potential's cell as it was.", "In our tests the cohesive energies of 22 transition metals missed by 0.4 eV per atom on average, and a compound carries its elements' errors in proportion.", "The states at the Fermi level are averaged over about 0.1 eV.", "A label such as Ta1 counts that element's sites, in the structure's order.", "The formation energy is relative to bcc Ta and bcc Mo."], "values": {"formation_energy_eV_per_atom": -0.175, "energy_above_hull_meV_per_atom": 1, "cohesive_energy_eV_per_atom": 7.2, "band_gap_eV": 0.0, "states_at_fermi_level_per_eV_per_atom": 0.87, "unenhanced_sommerfeld_coefficient_mJ_per_K2_per_mol_of_atoms": 2.05, "density_g_per_cm3": 14.44, "volume_Å3_per_atom": 16.89, "magnetic_order": "none", "formation_energy_with_spin_orbit_eV_per_atom": -0.183, "band_gap_with_spin_orbit_eV": 0.0, "states_at_fermi_level_with_spin_orbit_per_eV_per_atom": 0.85, "dimensions_of_bonding": 3, "is_polar": false, "nearest_neighbours_Å": {"Ta–Mo": 2.76}, "neighbours": {"Ta1": "8 Mo at 2.80 Å and 6 Ta (2 at 3.16 and 4 at 3.23 Å)", "Ta2": "5 Mo (4 at 2.76 and 1 at 3.32 Å) and 9 Ta (4 at 2.89, 1 at 3.16 and 4 at 3.23 Å)", "Mo": "9 Ta (4 at 2.76, 4 at 2.80 and 1 at 3.32 Å) and 5 Mo (4 at 3.23 and 1 at 3.24 Å)"}, "lowest_mixture_of_other_formulas": [{"formula": "Ta5Mo3", "space_group": "P4/mmm", "share_of_atoms": 0.8, "formation_energy_eV_per_atom": -0.17, "structure_is_from": "OQMD"}, {"formula": "TaMo", "space_group": "Pm-3m", "share_of_atoms": 0.2, "formation_energy_eV_per_atom": -0.199, "structure_is_from": "OQMD"}], "energy_above_that_mixture_meV_per_atom": 1}, "structure": {"cell": {"a": 3.229, "c": 16.2}, "sites": [["Ta", "2a", 0, 0, 0], ["Ta", "4e", 0, 0, 0.1953], ["Mo", "4e", 0, 0, 0.4]], "relaxed_in": "r²SCAN", "before_relaxation": {"source": "a calculated one from the Alexandria database", "space_group": "I4/mmm", "cell": {"a": 3.236, "c": 16.341}, "sites": [["Ta", "2a", 0, 0, 0], ["Ta", "4e", 0, 0, 0.1955], ["Mo", "4e", 0, 0, 0.4002]]}}, "notes_on_the_results": {"notes": ["Another structure of this formula, one from Alexandria in space group R-3m, lies 2 meV per atom below the crystal, which counts as a tie, and has nearly the same volume.", "The relaxed crystal is itself among the listed phases, one from Alexandria.", "No lower state came from starting with parallel or opposed spins."]}, "run_times": {"relaxation_and_ground_state": ["The learned potential PET-MAD, first guess at the structure, which DFT may not use (5 atoms): 13 s on 4 vCPUs (AMD EPYC).", "r²SCAN single point, 16 runs: from 4 s (5 atoms, 512 k-points, light settings) to 22 s (10 atoms, 256 k-points, spin-polarised, light settings) on 4 vCPUs (AMD EPYC), summing to 2.8 min.", "r²SCAN single point (10 atoms, 288 k-points, spin-polarised, light settings): 12 s on 16 vCPUs (AMD EPYC).", "r²SCAN relaxation, 2 runs (5 atoms): 10 s (512 k-points, 6 steps) and 10 s (1,125 k-points, 3 steps) on 4 vCPUs (AMD EPYC).", "r²SCAN single point with band energies (5 atoms, 576 k-points, bands at 255 k-points): 10 s on 4 vCPUs (AMD EPYC).", "r²SCAN single point with density of states (5 atoms, 243 k-points, 1,944-point k-mesh for the density of states): 5 s on 4 vCPUs (AMD EPYC).", "r²SCAN+SOC single point with density of states (5 atoms, 243 k-points, 1,944-point k-mesh for the density of states): 10 s on 16 vCPUs (AMD EPYC).", "Together these used 20 vCPU-minutes."]}}